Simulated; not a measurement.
{"formula": "Ti4AlAsN2", "space_group": "P-6m2", "property": "relaxed structure and formation energy", "method": {"name": "r²SCAN", "program": "dft", "known_error": "On compounds other than oxides and halides in our tests, it missed measured formation enthalpies by 0.06 eV per atom and volumes by 1.6% on average. Its competing phases and elements may have used any of our builds. Put on one zero, their energies agreed within 0.13 meV per atom in nine of ten, but about one magnetic run in fifty ended in another state."}, "notes": ["A learned potential took the relaxation's first steps, and DFT finished it. No distortion of lower symmetry was looked for, except any that an order of spins or orbitals brings, so the crystal may be unstable against one.", "The hull is built from a list of measured and predicted phases of these elements, in the same method. Most of those were relaxed by a learned potential and then loosely by DFT, which in a few left the potential's cell as it was.", "In our tests the cohesive energies of 22 transition metals missed by 0.4 eV per atom on average, and a compound carries its elements' errors in proportion.", "The states at the Fermi level are averaged over about 0.1 eV.", "A label such as Ti1 counts that element's sites, in the structure's order.", "Our list of phases has no other structure of this formula, so none was compared."], "values": {"formation_energy_eV_per_atom": -1.33, "energy_above_hull_meV_per_atom": 77, "cohesive_energy_eV_per_atom": 5.68, "band_gap_eV": 0.0, "states_at_fermi_level_per_eV_per_atom": 0.44, "unenhanced_sommerfeld_coefficient_mJ_per_K2_per_mol_of_atoms": 1.03, "density_g_per_cm3": 5.13, "volume_Å3_per_atom": 13.0, "magnetic_order": "none", "dimensions_of_bonding": 3, "is_polar": false, "nearest_neighbours_Å": {"Ti–N": 2.09, "Ti–As": 2.57, "Ti–Al": 2.84}, "neighbours": {"Ti1": "3 N at 2.12 Å, 3 As at 2.57 Å and 9 Ti (3 at 2.86 and 6 at 3.09 Å) [TiN₃As₃ octahedron, angles 74 to 96°]", "Ti2": "3 N at 2.09 Å, 3 Al at 2.84 Å and 9 Ti (3 at 2.86 and 6 at 3.09 Å)", "Al": "6 Ti at 2.84 Å and 6 Al at 3.09 Å [anticuboctahedron]", "As": "6 Ti at 2.57 Å", "N": "6 Ti (3 at 2.09 and 3 at 2.12 Å)"}, "lowest_mixture_of_other_formulas": [{"formula": "AlTi4N3", "space_group": "P6_3/mmc", "share_of_atoms": 0.5, "formation_energy_eV_per_atom": -1.639, "structure_is_from": "the Materials Project"}, {"formula": "TiAs", "space_group": "P6_3/mmc", "share_of_atoms": 0.25, "formation_energy_eV_per_atom": -1.06, "structure_is_from": "the Materials Project"}, {"formula": "Ti2AlN", "space_group": "P6_3/mmc", "share_of_atoms": 0.25, "formation_energy_eV_per_atom": -1.288, "structure_is_from": "the Materials Project"}], "energy_above_that_mixture_meV_per_atom": 77}, "structure": {"cell": {"a": 3.085, "c": 12.613}, "sites": [["Ti", "2g", 0, 0, 0.3534], ["Ti", "2h", "1/3", "2/3", 0.1755], ["Al", "1a", 0, 0, 0], ["As", "1d", "1/3", "2/3", 0.5], ["N", "2i", "2/3", "1/3", 0.2629]], "relaxed_in": "r²SCAN", "before_relaxation": {"source": "a calculated one from the Open Quantum Materials Database", "space_group": "P-6m2", "cell": {"a": 3.087, "c": 12.65}, "sites": [["Ti", "2g", 0, 0, 0.3515], ["Ti", "2h", "1/3", "2/3", 0.1736], ["Al", "1a", 0, 0, 0], ["As", "1d", "1/3", "2/3", 0.5], ["N", "2i", "2/3", "1/3", 0.2606]]}}, "notes_on_the_results": {"notes": ["Through its 3 As and 3 N, Ti1 shares a face with 1 Ti, edges with 9 Ti, and corners with 9 Ti (Ti–N/As–Ti 139 to 179°). Through its 3 N, Ti2 shares edges with 3 Ti, and corners with 9 Ti (Ti–N–Ti 95 to 179°). That count leaves out Al.", "The formation energy is relative to ω-Ti (lower in r²SCAN than its usual form), fcc Al, black As (not its usual form) and N₂ molecules.", "No lower state came from starting with parallel spins."]}, "run_times": {"relaxation_and_ground_state": ["The learned potential PET-MAD, first guess at the structure, which DFT may not use (8 atoms): 12 s on 4 vCPUs (AMD EPYC).", "r²SCAN single point, 5 runs (8 atoms): from 8 s (432 k-points, light settings) to 20 s (1,024 k-points) on 4 vCPUs, summing to 69 s.", "r²SCAN relaxation (8 atoms, 432 k-points, 6 steps): 17 s on 4 vCPUs (AMD EPYC).", "r²SCAN relaxation (8 atoms, 1,024 k-points, 4 steps): 7 s on 16 vCPUs (AMD EPYC).", "r²SCAN single point with band energies (8 atoms, 676 k-points, bands at 204 k-points): 17 s on 4 vCPUs (AMD EPYC).", "Together these used 9.5 vCPU-minutes."]}}